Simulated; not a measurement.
{"formula": "CHF2KO4S2", "space_group": "P2_1/c", "property": "large polarons", "method": {"name": "r²SCAN+rVV10, by Fröhlich's model and Feynman's solution of it, from the band masses, the Born charges and the vibrations at Γ, with the response to a field in r²SCAN", "program": "dft", "known_error": "In our tests on six simple semiconductors and halides, the electrons' coupling lay within 20% of the value that follows from measurements in five (listed by Devreese, arXiv:cond-mat/0004497) and was half of it in CuCl (whose measured phonon we took from memory), and holes, edges of d or f bands and compounds of Pb, Bi or Po weren't tested."}, "notes": ["Masses are in electron masses, at the polar phonons' energy from each band edge, and α is the Fröhlich coupling. The model leaves out short-range forces, which can trap a carrier whatever its α.", "Here k is in the reciprocal vectors of the cell that is given.", "The remaining notes are on the crystal's structure and ground state.", "The gap in r²SCAN+rVV10 is typically 20 to 30% too narrow, by our tests."], "caution": "Some of these results are doubtful; see the notes after them.", "values": {"electron_frohlich_coupling": 11.3, "electron_polaron_binding_meV": null, "electron_polaron_mass_m_e": null, "hole_frohlich_coupling": null, "hole_polaron_binding_meV": null, "hole_polaron_mass_m_e": null, "mean_longitudinal_polar_phonon_meV": 41}, "structure": {"cell": {"a": 5.441, "b": 14.097, "c": 7.778, "beta": 95.03}, "sites": [["K", "4e", 0.2361, 0.2037, 0.356], ["H", "4e", 0.4331, 0.0989, 0.7619], ["C", "4e", 0.377, 0.6204, 0.7079], ["S", "4e", 0.1921, 0.5992, 0.8607], ["S", "4e", 0.2866, 0.6292, 0.4994], ["O", "4e", 0.0539, 0.1355, 0.6747], ["O", "4e", 0.0467, 0.6705, 0.4631], ["O", "4e", 0.3188, 0.6145, 0.028], ["O", "4e", 0.4901, 0.664, 0.4119], ["F", "4e", 0.1467, 0.0143, 0.3587], ["F", "4e", 0.2476, 0.5238, 0.4264]], "relaxed_in": "r²SCAN+rVV10", "starting_structure": "a measured one from the Crystallography Open Database"}, "ground_state": {"method": "r²SCAN+rVV10", "program": "dft", "energy_above_hull_meV_per_atom": 287, "magnetic_order": "none"}, "notes_on_the_results": {"notes": ["ε∞ is 2.35 and ε₀ is 4.52, and 1/ε∞ − 1/ε₀, as a mean over directions, is 0.206. The longitudinal polar modes that screen most lie between 17 and 150 meV. One mean stands for them only roughly.", "Electrons, at Γ: the conductivity mass is 6.0, and α uses ⟨√m⟩² = 7.6. Summed over the polar modes, α is 11.26, and with a mean phonon of 42 meV the length √(ħ/2mω) is 3.5 Å. The polaron is bound by 679 meV, and its mass is 3500. With the band's anisotropy, the coupling is taken to add to the polaron's mass as α = 14.04 would in a round band. By direction and band, the masses run from about 3.2 to 19 or more, so one mass stands for them only roughly. The polaron's binding and mass count as no value, since so strongly coupled a carrier may well trap itself and hop, which a large polaron's model doesn't describe.", "Holes, at the zone-boundary point k = (0.5, 0, 0): the conductivity mass is 13, and α uses ⟨√m⟩² = 20. Summed over the polar modes, α is 19.09, and with a mean phonon of 40 meV the length √(ħ/2mω) is 2.2 Å. The polaron is bound by 1650 meV, and its mass is 99000. With the band's anisotropy, the coupling is taken to add to the polaron's mass as α = 25.17 would in a round band. By direction and band, the masses run from about 6.4 to 190 or more, so one mass stands for them only roughly. The polaron's binding and mass are unsure, since so strongly coupled a carrier may well trap itself and hop, which a large polaron's model doesn't describe. None of these numbers for the holes counts as a value, since in r²SCAN+rVV10 another valley at a point near k = (0.31, 0, −0.1), or a flat stretch of the band, lies within 0.05 eV of their edge, and the model leaves that out.", "The remaining notes are on the crystal's structure and ground state.", "Its volume ends 6% smaller than in the measured structure from which it began."]}, "run_times": {"this_property": ["r²SCAN+rVV10 finite-difference Γ-point phonons with their ground state (44 atoms, 24 k-points): 22 min on 16 vCPUs (Intel Xeon).", "r²SCAN DFPT permittivity and Born charges with their ground state (44 atoms, 24 k-points, further k-points of its own for the field's response): 40 s on 16 vCPUs (Intel Xeon).", "r²SCAN+rVV10 single point with band energies, 4 runs (44 atoms, 24 k-points): from 13 s (bands at 10 k-points) to 61 s (bands at 105 k-points) on 16 vCPUs, summing to 1.9 min.", "Together these used 6.7 vCPU-hours."]}}